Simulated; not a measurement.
{"formula": "Ga2Se3", "space_group": "Cc", "property": "relaxed structure and ground state", "method": {"name": "LAK", "program": "VASP 6.6.1", "in_general": "The crystal is relaxed with density functional theory in VASP, a plane-wave PAW code, using LAK, a meta-GGA functional, with spin. DFT starts from a learned potential's guess (PET-MAD or PET-OMat) where that lies near the starting structure, and from the starting structure too where the guess goes far. A few collinear magnetic orders are tried wherever a moment survives, and the relaxation keeps the starting symmetry unless such an order lowers it. All this is at 0 K, for perfectly ordered crystals, without zero-point energy, spin–orbit coupling, a Hubbard U or long-range dispersion forces. VASP gives the energies, forces and stresses, and our own optimiser moves the atoms and the cell, with the stress corrected for the finite cutoff."}, "values": {"volume_Å3_per_atom": 26.37, "density_g_per_cm3": 4.74, "formation_energy_eV_per_atom": -0.722, "band_gap_eV": 1.77, "least_direct_gap_eV": 1.77, "magnetic_order": "none"}, "structure": {"cell": {"a": 6.821, "b": 11.999, "c": 6.8, "beta": 108.61}, "sites": [["Ga", "4a", 0, 0.0848, 0], ["Ga", "4a", 0.0299, 0.2517, 0.5017], ["Se", "4a", 0.1351, 0.4145, 0.3664], ["Se", "4a", 0.1441, 0.2546, 0.8872], ["Se", "4a", 0.158, 0.0788, 0.3838]], "relaxed_in": "LAK", "starting_structure": "a measured one from the Crystallography Open Database", "before_relaxation": {"space_group": "Cc", "cell": {"a": 6.66, "b": 11.65, "c": 6.66, "beta": 108.12}, "sites": [["Ga", "4a", 0, 0.0798, 0], ["Ga", "4a", 0.0301, 0.2568, 0.5033], ["Se", "4a", 0.1312, 0.4207, 0.3632], ["Se", "4a", 0.1411, 0.2572, 0.8927], ["Se", "4a", 0.1678, 0.0818, 0.3884]]}}, "measured": ["Measured at an unlisted temperature: a = 6.660 Å, b = 11.650 Å, c = 6.660 Å and β = 108.12° (Acta Crystallographica C 39, 968, 1983; COD 2020137). The relaxed volume is 7.4% larger. In the measured cell, the relaxed fractional coordinates put every atom within 0.09 Å of its measured place."], "notes_on_the_results": {"notes": ["Relaxed Ga₂Se₃: space group Cc, 10 atoms in the primitive cell, 26.37 Å³ per atom, 4.74 g/cm³", "Neighbours: Ga1 has 4 Se (1 at 2.36 and 3 at 2.49 Å) [GaSe₄ tetrahedron, angles 103 to 117°]. Ga2 has 4 Se at 2.37 to 2.50 Å [GaSe₄ tetrahedron, angles 106 to 113°]. Se1 has 2 Ga at 2.36 and 2.37 Å (105° apart). Se2 has 3 Ga (2 at 2.49 and 1 at 2.50 Å). Se3 has 3 Ga (1 at 2.48 and 2 at 2.49 Å). The shortest Ga–Ga distance is 3.76 Å.", "Formation energy: −0.722 eV per atom, from α-Ga (space group Cmce) and trigonal Se (space group P3_121).", "Magnetism: no moments survive from a start with parallel spins.", "Band gap (LAK): 1.77 eV, direct, at Γ."]}, "run_times": {"this_calculation": ["VASP, LAK single point (10 atoms, 3×3×3 k-mesh, spin-polarised, light settings): 3.4 min on 4 vCPUs (Intel Xeon).", "VASP, LAK single point (10 atoms, 100 k-points): 2.6 min on 16 vCPUs (AMD EPYC).", "The learned potential PET-OMat, finite-difference Hessian to precondition DFT's relaxation (10 atoms): 8 s on 4 vCPUs (AMD EPYC).", "VASP, LAK relaxation (10 atoms, 3×3×3 k-mesh, 11 steps): 8.8 min on 16 vCPUs (Intel Xeon).", "VASP, LAK single point with band energies (10 atoms, 36 k-points, bands at 73 k-points): 4.5 min on 16 vCPUs (AMD EPYC).", "Together these used 4.5 vCPU-hours."]}}